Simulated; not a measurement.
{"formula": "CsScCrCl6", "space_group": "C2", "property": "relaxed structure and formation energy", "method": {"name": "r²SCAN+U+rVV10 (U = 1 eV on Cr)", "program": "dft", "known_error": "On oxides and halides with a U in our tests, it missed measured formation enthalpies by 0.03 eV per atom and volumes by 2% on average. Its competing phases and elements may have used any of our builds. Put on one zero, their energies agreed within 0.13 meV per atom in nine of ten, but about one magnetic run in fifty ended in another state."}, "notes": ["A learned potential took the relaxation's first steps, and DFT finished it. No distortion of lower symmetry was looked for, except any that an order of spins or orbitals brings, so the crystal may be unstable against one.", "The hull is built from a list of measured and predicted phases of these elements, in the same method. Most of those were relaxed by a learned potential and then loosely by DFT, which in a few left the potential's cell as it was.", "The energies of the metals with a U, and of O₂, F₂ and Cl₂, each have a shift that is fitted to measured formation enthalpies.", "A label such as Cl1 counts that element's sites, in the structure's order.", "The formation energy is relative to bcc Cs, hcp Sc (ferromagnetic in r²SCAN+rVV10, unlike the real metal; the moments lower that metal by about 40 meV per Sc atom), Cr's fitted energy and Cl₂'s fitted energy.", "Our list of phases has no other structure of this formula, so none was compared.", "In our tests on five chlorides and bromides, the gap in r²SCAN with a U was up to 1.5 eV too narrow.", "r²SCAN+U+rVV10 can choose the wrong magnetic order, or give one to a crystal that really has none."], "caution": "Some of these results are doubtful; see the notes after them.", "structure": {"cell": {"a": 6.657, "b": 10.902, "c": 7.766, "beta": 92.88}, "sites": [["Cs", "2a", 0, 0, 0], ["Sc", "2b", 0, 0.3452, 0.5], ["Cr", "2b", 0, 0.6848, 0.5], ["Cl", "4c", 0.128, 0.5236, 0.6839], ["Cl", "4c", 0.1714, 0.2067, 0.704], ["Cl", "4c", 0.1855, 0.8383, 0.6677]], "relaxed_in": "r²SCAN+U+rVV10 (U = 1 eV on Cr)", "before_relaxation": {"source": "a calculated one from the Alexandria database", "space_group": "C2", "cell": {"a": 6.832, "b": 11.101, "c": 7.815, "beta": 93.06}, "sites": [["Cs", "2a", 0, 0, 0], ["Sc", "2b", 0, 0.3435, 0.5], ["Cr", "2b", 0, 0.6823, 0.5], ["Cl", "4c", 0.1175, 0.5237, 0.6842], ["Cl", "4c", 0.1691, 0.2114, 0.7074], ["Cl", "4c", 0.1858, 0.8321, 0.6636]]}}, "values": {"formation_energy_eV_per_atom": -2.049, "energy_above_hull_meV_per_atom": 42, "band_gap_eV": 1.61, "gap_is_direct": false, "least_direct_gap_eV": 1.66, "density_g_per_cm3": 2.61, "volume_Å3_per_atom": 31.27, "magnetic_order": "ferromagnetic", "kind_of_order_is_decided_in_this_method": false, "net_moment_μB_per_formula_unit": 4.0, "dimensions_of_bonding": 3, "is_polar": true, "nearest_neighbours_Å": {"Cr–Cl": 2.39, "Sc–Cl": 2.43, "Cs–Cl": 3.41}, "neighbours": {"Cs": "6 Cl (4 at 3.41 and 2 at 3.45 Å)", "Sc": "6 Cl (2 at 2.43, 2 at 2.52 and 2 at 2.53 Å) [ScCl₆ octahedron, angles 80 to 103°]", "Cr": "6 Cl (2 at 2.39, 2 at 2.42 and 2 at 2.77 Å) [CrCl₆ octahedron, uneven bonds, angles 81 to 98°]", "Cl1": "1 Cr at 2.39 Å, 1 Sc at 2.53 Å (Cr–Cl–Sc 97°) and 1 Cs at 3.41 Å", "Cl2": "1 Sc at 2.43 Å, 1 Cr at 2.77 Å (Sc–Cl–Cr 92°) and 1 Cs at 3.45 Å", "Cl3": "1 Cr at 2.42 Å, 1 Sc at 2.52 Å (Cr–Cl–Sc 99°) and 1 Cs at 3.41 Å"}, "shortest_distances_of_other_pairs_Å": {"Sc–Cr": 3.7}, "lowest_mixture_of_other_formulas": [{"formula": "Cs3Sc2Cl9", "space_group": "R-3c", "share_of_atoms": 0.518, "formation_energy_eV_per_atom": -2.475, "structure_is_from": "the Materials Project"}, {"formula": "CrCl2", "space_group": "Pnnm", "share_of_atoms": 0.333, "formation_energy_eV_per_atom": -1.346, "structure_is_from": "the Materials Project"}, {"formula": "ScCl3", "space_group": "R-3", "share_of_atoms": 0.148, "formation_energy_eV_per_atom": -2.426, "structure_is_from": "the Materials Project"}], "energy_above_that_mixture_meV_per_atom": 42}, "notes_on_the_results": {"notes": ["The lowest orders that were compared lie within 1 meV per magnetic atom of each other, so in this method the crystal would order only below about 10 K, if at all, unless other pairs of spins couple more strongly.", "Through its 6 Cl, Sc shares edges with 3 Cr. Through its 6 Cl, Cr shares edges with 3 Sc. That count leaves out Cs.", "The magnetic order is undecided, since the lowest states are too close to rank with confidence.", "Occupations of the d shells' natural orbitals, out of 1 for each spin, with U = 1 eV on Cr: Cr, majority 0.99 × 3, 0.98, 0.27 and minority 0.17, 0.09, 0.05, 0.04 × 2.", "The electrons with a U may settle in several states, and this is the lowest that a search found in this cell.", "The band gap is indirect, from the zone-boundary point k = (0, 0, 0.5) to the zone-boundary point k = (0, 1, 0.5). Both edges of the gap belong to the majority spin. The least direct gap within one spin lies at a point near k = (0, 0.72, 0.5). Here k is in the reciprocal axes of the conventional cell."]}, "run_times": {"relaxation_and_ground_state": ["The learned potential PET-OMat, first guess at the structure, which DFT may not use (9 atoms): 7 s on 4 vCPUs (Intel Xeon).", "r²SCAN+U+rVV10 single point, 9 runs (9 atoms, spin-polarised): from 17 s (3×3×3 k-mesh, light settings) to 34 s (45 k-points) on 4 vCPUs (Intel Xeon), summing to 3.5 min.", "r²SCAN+U+rVV10 single point, 8 runs (spin-polarised): from 11 s (18 atoms, 24 k-points, light settings) to 30 s (36 atoms, 15 k-points, light settings) on 16 vCPUs (Intel Xeon), summing to 2.5 min.", "r²SCAN+U+rVV10 search for the lowest filling of the orbitals, 2 runs (9 atoms, 12 k-points, spin-polarised, light settings): 26 to 37 s each on 4 vCPUs (Intel Xeon).", "r²SCAN+U+rVV10 relaxation (9 atoms, 45 k-points, spin-polarised, 6 steps): 20 s on 16 vCPUs (Intel Xeon).", "r²SCAN+U+rVV10 single point with band energies, 2 runs (9 atoms, 144 k-points, spin-polarised): 22 s (bands at 37 k-points) and 34 s (bands at 84 k-points) on 16 vCPUs (Intel Xeon).", "Together these used 79 vCPU-minutes."]}}